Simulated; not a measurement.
{"formula": "In2Se", "space_group": "Pnnm", "property": "surface energy and work function", "of": {"face": "(1 0 0)", "termination": "Se, with In at 0.23 Å beneath it as cut"}, "method": {"name": "r²SCAN+rVV10 on a slab", "program": "dft"}, "notes": ["The cut breaks 10.2 In–Se (2.84 to 2.88 Å) bonds per nm², for the two new faces together.", "The slab is bare and stoichiometric. A learned potential (PET-OMat) chose its cut and starting positions, from which r²SCAN+rVV10 relaxed it."], "caution": "Some of these results are doubtful; see the notes after them.", "structure": {"cell": {"a": 11.355, "b": 15.185, "c": 3.867}, "sites": [["In", "4g", 0.0886, 0.1136, 0], ["In", "4g", 0.1845, 0.4791, 0], ["In", "4g", 0.2573, 0.7481, 0], ["In", "4g", 0.3943, 0.1291, 0], ["Se", "4g", 0.0687, 0.3192, 0], ["Se", "4g", 0.1576, 0.9176, 0]], "relaxed_in": "r²SCAN+rVV10", "starting_structure": "a calculated one from the Materials Project", "slab": {"atoms": 24, "thickness_A": 11.4, "surface_cell": {"a": 3.87, "b": 15.18, "gamma": 90.0}}}, "values": {"surface_energy_J_per_m2": null, "work_function_eV": null}, "ground_state": {"method": "r²SCAN+rVV10", "program": "dft", "energy_above_hull_meV_per_atom": 124, "magnetic_order": "none"}, "notes_on_the_results": {"notes": ["More than 3.5 Å below the face, neighbouring atoms move 0.9 Å against each other as the slab relaxes, so it may no longer be a piece of this crystal. So its figures are unreliable, and none is given as a value.", "The remaining notes are on the crystal's structure and ground state.", "Another structure of this formula, one from Alexandria in space group P-3m1, lies 75 meV per atom below the crystal."], "on_the_method": {"known_error": "None applies, since it gives no value."}}, "run_times": {"this_property": ["The learned potential PET-OMat, first guess at the structure, which DFT may not use (24 atoms): 17 s on 4 vCPUs (AMD EPYC).", "The learned potential PET-OMat, screening and relaxations of candidate slabs, 4 runs: from 99 s (at most 112 atoms, 1 face) to 9.3 min (at most 112 atoms, 12 faces) on 16 vCPUs (AMD EPYC), summing to 19 min.", "r²SCAN+rVV10 relaxation in a fixed cell, 6 runs (cell with vacuum): from 42 s (24 atoms, 30 k-points, 5 steps) to 4.0 min (48 atoms, 20 k-points, 11 steps) on 16 vCPUs (AMD EPYC), summing to 13 min.", "r²SCAN+rVV10 single point, 9 runs: from 38 s (24 atoms, 70 k-points, cell with vacuum) to 88 s (48 atoms, 42 k-points, cell with vacuum) on 16 vCPUs (AMD EPYC), summing to 9.1 min.", "Together these used 11 vCPU-hours.", "These runs were for 6 cuts of its faces together."]}}